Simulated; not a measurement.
{"material": "LaS on 6H-SiC(0001)", "family": "contacts to silicon carbide", "design": {"semiconductor": "6H-SiC", "face": "(0001)", "contact": "LaS"}, "name": "LaS on 6H-SiC(0001)", "semiconductor": "6H-SiC", "semiconductor_face": "(0001)", "contact": "LaS", "contact_structure": "relaxed from COD 1539531", "contact_space_group": "Fm-3m", "spin": "none, so any magnetic order is left out", "terminating_element": null, "segregated_element": null, "method": "Periodic cells of alternating semiconductor and contact, each with two interfaces and its own orientation of the contact, which takes the strain. The learned potential PET-MAD chose each cell's endings and arrangement. Our DFT code then relaxed all but the semiconductor's middle in r²SCAN (PAW, 480 eV). A barrier joins r²SCAN's Fermi level to the bulk's HSE06 band edges through the electrostatic potential in that middle, with spin–orbit coupling in the valence edge. It is the named face's, and the interface energy is the mean of that face's and the opposite one's. The interface energy is against the bulk semiconductor and the strained contact, whose strain energy is the learned potential's, at the chemical potentials given, which are in the middle of any range that is left free, and against the pure element for any added atoms. That with no reservoir has each cell at the potentials that favour it least, of those that the two crystals allow. A relaxation has settled once its forces are under 0.12 eV/Å and the next step promises under 0.03 eV, or once they are under 0.35 eV/Å and two steps have gained under 0.03 eV.", "check_against_measurements": {"summary": "This method failed its comparison with measurements on such contacts. Against 8 published barriers of cleanly laid or reacted contacts on bare 6H-SiC, it was 0.39 eV off (root mean square), and 0.18 eV too high on average. Seven more, on oxygen-covered 3C-SiC, were 0.71 eV too low. Over all 15, the difference between two contacts was 0.51 eV off, which is worse than the 0.41 eV of predicting none, and had the right sign in only 12 of 23 pairs that differ by 0.2 eV or more. Most compounds, and interface energies, are unchecked. The calculated gaps are 0.11 to 0.14 eV under the measured ones in Hara's thesis (Kyoto University). So these values are this method's, and aren't known to be a real contact's.", "properties": {}}, "notes": ["with one cell, the barrier is that of the arrangement found, and another search could give a different one", "on this polar face the barrier is rough, as the potential's slope in the semiconductor's middle is followed in a straight line to the face", "every interface is clean and at 0 K; the search lets the outer 3 to 4 Å of each crystal mix, which for a reactive metal can take up most or all of the contact, as that may be only 11 Å thick", "the search is short and can miss the lowest arrangement, and the barriers have no image lowering or band bending", "the k-mesh is shifted to leave out the zone's centre, so states at a band's very edge aren't sampled; a negative barrier means that the Fermi level lies in the band, and its size is rough", "VASP supplied the band edges' small steps from the k-mesh to the true extrema, and the spin–orbit shift", "the search could add or remove outer atoms, so the element that meets the contact needn't be the one that usually ends this face"], "electron_barrier_eV": 0.7, "hole_barrier_eV": 2.21, "hse06_band_gap_eV": 2.91, "interface_energy_J_per_m2": 2.14, "interface_energy_with_no_reservoir_J_per_m2": 2.82, "values_are": "means over the cells", "cells_without_a_result": 0, "barrier_standard_error_eV": 0.27, "barrier_standard_error_is": "from the 0.27 eV by which such a contact's cells usually scatter", "chemical_potentials_against_the_elements_eV": {"Si": -0.36, "C": -0.36, "La": -2.44, "S": -2.44}, "cells": [{"contact_face": "(111)", "contact_strains_percent": [-2.2, -2.2], "area_angstrom2": 57.4, "formula": "C63La15S17Si63", "electron_barrier_eV": 0.7, "hole_barrier_eV": 2.21, "interface_energy_J_per_m2": 2.14, "rough_electron_barrier_at_the_opposite_face_eV": 2.7, "k_mesh": [4, 4, 1], "largest_force_eV_per_angstrom": 0.044, "relaxation_settled": true, "thickest_mixed_layer_angstrom": 0.0, "contact_atoms": 32, "contact_atoms_over_3.6_angstrom_from_the_semiconductors": 22, "structure_from_the_learned_potential": {"lattice_angstrom": [[-1.538, 7.993, 0.0], [-6.153, -5.329, 0.0], [-0.351, 0.768, 37.358]], "species": ["S", "S", "S", "S", "La", "La", "La", "C", "C", "C", "C", "C", "C", "C", "Si", "Si", "Si", "Si", "Si", "Si", "Si", "C", "C", "C", "C", "C", "C", "C", "Si", "Si", "Si", "Si", "Si", "Si", "Si", "C", "C", "C", "C", "C", "C", "C", "Si", "Si", "Si", "Si", "Si", "Si", "Si", "C", "C", "C", "C", "C", "C", "C", "Si", "Si", "Si", "Si", "Si", "Si", "Si", "C", "C", "C", "C", "C", "C", "C", "Si", "Si", "Si", "Si", "Si", "Si", "Si", "C", "C", "C", "C", "C", "C", "C", "Si", "Si", "Si", "Si", "Si", "Si", "Si", "C", "C", "C", "C", "C", "C", "C", "Si", "Si", "Si", "Si", "Si", "Si", "Si", "C", "C", "C", "C", "C", "C", "C", "Si", "Si", "Si", "Si", "Si", "Si", "Si", "C", "C", "C", "C", "C", "C", "C", "Si", "Si", "Si", "Si", "Si", "Si", "Si", "S", "S", "S", "S", "S", "La", "La", "La", "La", "S", "S", "S", "S", "La", "La", "La", "La", "S", "S", "S", "S", "La", "La", "La", "La"], "cartesian_positions_angstrom": [[-2.259, 5.048, -14.364], [-4.718, -1.821, -14.376], [-5.237, 2.142, -14.347], [-1.517, 0.897, -14.284], [-7.259, 2.341, -12.3], [-3.554, -0.198, -12.297], [-1.476, 3.197, -12.294], [-1.54, 0.888, -10.537], [-3.116, -1.748, -10.402], [-3.037, 3.571, -10.403], [-6.161, 3.506, -10.4], [-4.624, 0.868, -10.363], [-6.169, -1.76, -10.36], [-1.518, 6.221, -10.36], [-4.618, 4.441, -9.919], [-1.563, -0.904, -9.819], [-6.131, -3.564, -9.82], [-3.081, 1.804, -9.819], [-4.654, -0.919, -9.706], [-1.548, 4.489, -9.704], [-6.109, 1.759, -9.703], [-4.617, 4.44, -7.913], [-1.543, -0.877, -7.891], [-6.163, -3.562, -7.891], [-3.067, 1.772, -7.891], [-4.623, -0.891, -7.824], [-1.539, 4.446, -7.823], [-6.15, 1.772, -7.823], [-3.099, 5.334, -7.258], [-4.611, -2.686, -7.259], [-4.602, 2.679, -7.258], [-3.074, 0.004, -7.25], [-0.008, 0.001, -7.25], [-1.537, 2.657, -7.25], [-6.155, -0.001, -7.206], [-4.618, -2.672, -5.349], [-6.155, -0.0, -5.32], [-3.077, 0.002, -5.345], [-4.61, 2.667, -5.348], [-0.003, -0.0, -5.345], [-1.539, 2.662, -5.345], [-3.083, 5.333, -5.348], [-6.155, -3.554, -4.728], [-1.545, 4.44, -4.727], [-4.613, -0.894, -4.727], [-6.151, 1.781, -4.727], [-1.54, -0.888, -4.728], [-3.076, 1.776, -4.728], [-4.616, 4.44, -4.729], [-6.153, -3.553, -2.831], [-1.538, 4.441, -2.831], [-4.615, -0.888, -2.831], [-6.153, 1.776, -2.831], [-1.538, -0.888, -2.831], [-3.077, 1.776, -2.831], [-4.615, 4.441, -2.831], [-1.538, 0.888, -2.204], [-3.077, 3.553, -2.204], [-6.153, -1.776, -2.204], [-1.538, 6.217, -2.204], [-3.077, -1.776, -2.204], [-4.615, 0.888, -2.204], [-6.153, 3.553, -2.204], [-1.538, 0.888, -0.317], [-3.077, 3.553, -0.317], [-6.153, -1.776, -0.317], [-1.538, 6.217, -0.317], [-3.077, -1.776, -0.317], [-4.615, 0.888, -0.317], [-6.153, 3.553, -0.317], [-4.615, -2.664, 0.314], [-6.153, 0.0, 0.314], [-3.077, 0.0, 0.314], [-4.615, 2.664, 0.314], [0.0, 0.0, 0.314], [-1.538, 2.664, 0.314], [-3.077, 5.329, 0.314], [-4.615, -2.664, 2.206], [-6.153, 0.0, 2.206], [-3.077, 0.0, 2.206], [-4.615, 2.664, 2.206], [0.0, 0.0, 2.206], [-1.538, 2.664, 2.206], [-3.077, 5.329, 2.206], [-1.538, 0.888, 2.831], [-3.077, 3.553, 2.831], [-6.153, -1.776, 2.831], [-1.538, 6.217, 2.831], [-3.077, -1.776, 2.831], [-4.615, 0.888, 2.831], [-6.153, 3.553, 2.831], [-1.54, 0.888, 4.728], [-3.075, 3.552, 4.725], [-6.149, -1.776, 4.729], [-1.541, 6.22, 4.726], [-3.075, -1.774, 4.727], [-4.617, 0.891, 4.728], [-6.154, 3.553, 4.722], [-6.153, -3.556, 5.343], [-1.536, 4.443, 5.34], [-4.61, -0.884, 5.347], [-6.157, 1.779, 5.342], [-1.54, -0.887, 5.351], [-3.078, 1.775, 5.346], [-4.615, 4.441, 5.339], [-1.531, 4.444, 7.229], [-4.618, 4.44, 7.229], [-6.161, 1.78, 7.243], [-6.153, -3.56, 7.245], [-3.079, 1.777, 7.253], [-4.604, -0.877, 7.255], [-1.542, -0.89, 7.264], [-1.534, 2.677, 7.847], [-4.61, -2.663, 7.848], [-4.625, 2.673, 7.856], [-6.155, 0.005, 7.858], [-3.077, 5.309, 7.867], [-1.543, 7.986, 7.871], [-3.068, 0.01, 7.889], [-1.528, 2.684, 9.733], [-3.08, 5.283, 9.743], [-4.632, -2.649, 9.737], [-4.636, 2.679, 9.753], [-6.141, 0.022, 9.757], [-1.55, 7.977, 9.827], [-3.055, 0.023, 9.875], [-6.164, -3.538, 10.321], [-3.071, 1.869, 10.349], [-4.628, -0.883, 10.346], [-6.14, 1.78, 10.371], [-1.534, -0.977, 10.39], [-4.649, 4.45, 10.478], [-1.512, 4.452, 10.488], [-3.059, 2.533, 12.473], [-6.2, -3.483, 12.478], [-4.6, -0.907, 12.524], [-3.104, 6.463, 12.551], [-6.14, 1.799, 12.591], [-1.113, 4.281, 13.538], [-5.044, 4.651, 13.509], [-4.155, 1.053, 14.48], [-0.371, -0.048, 14.507], [-5.678, -3.101, 15.983], [-2.635, -0.652, 16.143], [-6.524, 0.734, 16.054], [-3.38, 3.481, 15.91], [-2.631, 5.614, 17.838], [-5.699, 3.032, 17.792], [-1.854, 1.708, 17.818], [-4.954, -1.004, 17.856], [-0.335, -0.112, 19.529], [-3.408, -2.782, 19.556], [-1.081, 3.868, 19.582], [-4.166, 1.259, 19.541], [-3.397, 3.468, 21.271], [-6.474, 0.787, 21.256], [-2.655, -0.555, 21.255], [-5.692, -3.245, 21.272]]}, "structure_relaxed_in_r2scan": {"lattice_angstrom": [[-1.538, 7.993, 0.0], [-6.153, -5.329, 0.0], [-0.351, 0.786, 37.424]], "species": ["S", "S", "S", "S", "La", "La", "La", "C", "C", "C", "C", "C", "C", "C", "Si", "Si", "Si", "Si", "Si", "Si", "Si", "C", "C", "C", "C", "C", "C", "C", "Si", "Si", "Si", "Si", "Si", "Si", "Si", "C", "C", "C", "C", "C", "C", "C", "Si", "Si", "Si", "Si", "Si", "Si", "Si", "C", "C", "C", "C", "C", "C", "C", "Si", "Si", "Si", "Si", "Si", "Si", "Si", "C", "C", "C", "C", "C", "C", "C", "Si", "Si", "Si", "Si", "Si", "Si", "Si", "C", "C", "C", "C", "C", "C", "C", "Si", "Si", "Si", "Si", "Si", "Si", "Si", "C", "C", "C", "C", "C", "C", "C", "Si", "Si", "Si", "Si", "Si", "Si", "Si", "C", "C", "C", "C", "C", "C", "C", "Si", "Si", "Si", "Si", "Si", "Si", "Si", "C", "C", "C", "C", "C", "C", "C", "Si", "Si", "Si", "Si", "Si", "Si", "Si", "S", "S", "S", "S", "S", "La", "La", "La", "La", "S", "S", "S", "S", "La", "La", "La", "La", "S", "S", "S", "S", "La", "La", "La", "La"], "cartesian_positions_angstrom": [[-2.271, 4.977, -14.524], [-4.66, -1.793, -14.527], [-5.3, 2.183, -14.498], [-1.518, 0.896, -14.425], [-7.256, 2.408, -12.234], [-3.509, -0.242, -12.236], [-1.536, 3.181, -12.238], [-1.538, 0.888, -10.571], [-3.109, -1.758, -10.391], [-3.045, 3.573, -10.389], [-6.153, 3.515, -10.387], [-4.626, 0.873, -10.37], [-6.162, -1.759, -10.371], [-1.519, 6.215, -10.371], [-4.615, 4.441, -9.886], [-1.554, -0.908, -9.804], [-6.129, -3.555, -9.804], [-3.086, 1.801, -9.804], [-4.66, -0.917, -9.698], [-1.541, 4.494, -9.695], [-6.106, 1.752, -9.694], [-4.615, 4.441, -7.91], [-1.537, -0.874, -7.886], [-6.165, -3.559, -7.886], [-3.065, 1.769, -7.886], [-4.62, -0.889, -7.826], [-1.536, 4.446, -7.824], [-6.15, 1.772, -7.824], [-3.096, 5.332, -7.256], [-4.608, -2.682, -7.257], [-4.602, 2.68, -7.256], [-3.072, 0.003, -7.246], [-0.005, 0.002, -7.245], [-1.537, 2.659, -7.246], [-6.152, -0.0, -7.205], [-4.618, -2.671, -5.347], [-6.153, -0.0, -5.319], [-3.075, 0.001, -5.342], [-4.607, 2.666, -5.347], [-0.002, 0.001, -5.342], [-1.538, 2.663, -5.342], [-3.081, 5.335, -5.347], [-6.154, -3.553, -4.727], [-1.544, 4.441, -4.726], [-4.613, -0.893, -4.726], [-6.15, 1.781, -4.727], [-1.539, -0.887, -4.727], [-3.075, 1.776, -4.727], [-4.615, 4.441, -4.73], [-6.153, -3.553, -2.831], [-1.538, 4.441, -2.831], [-4.615, -0.888, -2.831], [-6.153, 1.776, -2.831], [-1.538, -0.888, -2.831], [-3.077, 1.776, -2.831], [-4.615, 4.441, -2.831], [-1.538, 0.888, -2.204], [-3.077, 3.553, -2.204], [-6.153, -1.776, -2.204], [-1.538, 6.217, -2.204], [-3.077, -1.776, -2.204], [-4.615, 0.888, -2.204], [-6.153, 3.553, -2.204], [-1.538, 0.888, -0.317], [-3.077, 3.553, -0.317], [-6.153, -1.776, -0.317], [-1.538, 6.217, -0.317], [-3.077, -1.776, -0.317], [-4.615, 0.888, -0.317], [-6.153, 3.553, -0.317], [-4.615, -2.664, 0.314], [-6.153, 0.0, 0.314], [-3.077, 0.0, 0.314], [-4.615, 2.664, 0.314], [0.0, 0.0, 0.314], [-1.538, 2.664, 0.314], [-3.077, 5.329, 0.314], [-4.615, -2.664, 2.206], [-6.153, 0.0, 2.206], [-3.077, 0.0, 2.206], [-4.615, 2.664, 2.206], [0.0, 0.0, 2.206], [-1.538, 2.664, 2.206], [-3.077, 5.329, 2.206], [-1.538, 0.888, 2.831], [-3.077, 3.553, 2.831], [-6.153, -1.776, 2.831], [-1.538, 6.217, 2.831], [-3.077, -1.776, 2.831], [-4.615, 0.888, 2.831], [-6.153, 3.553, 2.831], [-1.539, 0.887, 4.73], [-3.075, 3.551, 4.729], [-6.148, -1.778, 4.732], [-1.54, 6.218, 4.729], [-3.075, -1.776, 4.73], [-4.616, 0.889, 4.73], [-6.152, 3.552, 4.724], [-6.151, -3.558, 5.345], [-1.534, 4.441, 5.343], [-4.609, -0.885, 5.349], [-6.157, 1.778, 5.344], [-1.539, -0.888, 5.352], [-3.078, 1.774, 5.348], [-4.615, 4.439, 5.343], [-1.53, 4.442, 7.234], [-4.617, 4.439, 7.234], [-6.159, 1.777, 7.242], [-6.15, -3.561, 7.245], [-3.078, 1.778, 7.251], [-4.604, -0.88, 7.255], [-1.54, -0.893, 7.263], [-1.533, 2.673, 7.854], [-4.611, -2.662, 7.859], [-4.623, 2.67, 7.861], [-6.153, 0.004, 7.869], [-3.075, 5.306, 7.875], [-1.54, 7.984, 7.87], [-3.066, 0.007, 7.887], [-1.531, 2.672, 9.737], [-3.077, 5.284, 9.748], [-4.632, -2.65, 9.749], [-4.63, 2.673, 9.757], [-6.141, 0.019, 9.771], [-1.541, 7.975, 9.82], [-3.053, 0.014, 9.873], [-6.165, -3.541, 10.318], [-3.072, 1.853, 10.342], [-4.63, -0.886, 10.351], [-6.133, 1.778, 10.369], [-1.526, -0.978, 10.374], [-4.641, 4.448, 10.498], [-1.516, 4.442, 10.504], [-3.069, 2.576, 12.466], [-6.199, -3.481, 12.473], [-4.599, -0.904, 12.533], [-3.076, 6.401, 12.53], [-6.143, 1.813, 12.592], [-1.141, 4.242, 13.574], [-5.028, 4.679, 13.542], [-4.177, 1.078, 14.457], [-0.387, -0.04, 14.487], [-5.666, -3.094, 15.966], [-2.662, -0.672, 16.084], [-6.551, 0.708, 16.027], [-3.378, 3.497, 15.902], [-2.64, 5.662, 17.809], [-5.707, 3.021, 17.751], [-1.865, 1.688, 17.761], [-4.945, -0.97, 17.822], [-0.327, -0.084, 19.512], [-3.413, -2.772, 19.532], [-1.095, 3.88, 19.538], [-4.165, 1.269, 19.52], [-3.412, 3.457, 21.258], [-6.475, 0.803, 21.26], [-2.65, -0.537, 21.243], [-5.702, -3.238, 21.262]]}}], "notes_on_the_results": {"notes": ["the search could add or remove atoms at the chemical potentials given, as if from a reservoir, and the interface energy includes what that gained; had the two crystals been their only source, with pure elements left over, the same cells would give 2.82 J/m², or less if those elements reacted in turn"]}, "run_times": ["structure search with the learned potential PET-MAD (158 atoms): 837 s on 16 vCPUs (AMD EPYC).", "r²SCAN relaxation in our DFT code (158 atoms): 121 s on 16 vCPUs (Intel Xeon).", "r²SCAN single point in our DFT code (158 atoms): 260 s on 16 vCPUs (AMD EPYC)."]}